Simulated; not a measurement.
{"series": "Ions by the loss of N2 from MCp(N2), in the gas", "what_changes": "the central atom, M", "about": "These values are gathered from the members' own records, and the series may have further members that aren't given here. A pair of members is compared in the methods that have both. The methods disagree on it if two put it in opposite orders, each by more than any stated margin, and it's otherwise too close to tell if one is within that margin. Signs are counted likewise. A percentage is null where the mean size is within the margin. Agreement between methods doesn't show that they're right.", "quantities": [{"quantity": "the threshold at 0 K of dissociative ionisation, in eV", "methods_and_checks": ["A threshold is the least energy that an electron has to bring for the parts at rest, with no barrier or resonance calculated, and a negative one means that the step gives out energy. Single points in PySCF, in a triple-zeta basis with diffuse functions (quadruple zeta for CCSD(T)), on ωB97X-D3(BJ) structures, with a shared spin–orbit shift and, unless the value is vertical, zero-point energy. A member may never have been made. Each ion has the lowest form that any start reached. Other isomers weren't searched for, and may lie lower. The check that follows covers only the members that are marked as within it. On 16 measured thresholds of dissociative ionisation (of halomethanes, three hydrides and three carbonyls), ωB97M-V is off by a mean of 0.25 eV (2.1%), which passes the limit of 3% that was set beforehand, as do its trends."], "members": [{"member": "e⁻ + CoCp(N2) → CoCp⁺ + N2 + 2 e⁻", "note": "CCSD(T) is unsure, since its triples move it by 0.61 eV for this value.", "ωB97M-V": 7.61, "PBE0-D3(BJ)": 7.8, "r²SCAN-D4": 8.31, "B2GP-PLYP-D3(BJ)": 8.25, "CCSD(T)": 7.95}, {"member": "e⁻ + RhCp(N2) → RhCp⁺ + N2 + 2 e⁻", "note": "The singlet of RhCp(N2) lies too close to its triplet to be sure of its spin.", "ωB97M-V": 7.2, "PBE0-D3(BJ)": 7.46, "r²SCAN-D4": 7.7, "B2GP-PLYP-D3(BJ)": 7.34, "CCSD(T)": 7.31}, {"member": "e⁻ + IrCp(N2) → IrCp⁺ + N2 + 2 e⁻", "ωB97M-V": 7.77, "PBE0-D3(BJ)": 8.12, "r²SCAN-D4": 8.45, "B2GP-PLYP-D3(BJ)": 7.99, "CCSD(T)": 7.89}, {"member": "e⁻ + CuCp(N2) → CuCp⁺ + N2 + 2 e⁻", "note": "ωB97M-V is 0.42 eV from CCSD(T) for this value, so the main value is unsure.", "ωB97M-V": 8.44, "PBE0-D3(BJ)": 8.61, "r²SCAN-D4": 8.95, "B2GP-PLYP-D3(BJ)": 8.81, "CCSD(T)": 8.86}], "agreement": {"margin": 0.05, "all methods": {"on_each_member's_sign": {"agree": 4, "disagree": 0}, "on_each_pair's_order": {"agree": 5, "disagree": 1}}, "PBE0-D3(BJ) against ωB97M-V": {"on_each_member's_sign": {"agree": 4, "disagree": 0}, "on_each_pair's_order": {"agree": 6, "disagree": 0}, "mean_difference": 0.242, "mean_absolute_difference_as_percent_of_the_mean_size": 3.1, "mean_absolute_difference_in_changes_between_members_as_percent_of_their_mean_size": 15.7}, "r²SCAN-D4 against ωB97M-V": {"on_each_member's_sign": {"agree": 4, "disagree": 0}, "on_each_pair's_order": {"agree": 6, "disagree": 0}, "mean_difference": 0.597, "mean_absolute_difference_as_percent_of_the_mean_size": 7.7, "mean_absolute_difference_in_changes_between_members_as_percent_of_their_mean_size": 19.8}, "B2GP-PLYP-D3(BJ) against ωB97M-V": {"on_each_member's_sign": {"agree": 4, "disagree": 0}, "on_each_pair's_order": {"agree": 5, "disagree": 1}, "mean_difference": 0.343, "mean_absolute_difference_as_percent_of_the_mean_size": 4.4, "mean_absolute_difference_in_changes_between_members_as_percent_of_their_mean_size": 42.5}, "CCSD(T) against ωB97M-V": {"on_each_member's_sign": {"agree": 4, "disagree": 0}, "on_each_pair's_order": {"agree": 5, "disagree": 1}, "mean_difference": 0.247, "mean_absolute_difference_as_percent_of_the_mean_size": 3.2, "mean_absolute_difference_in_changes_between_members_as_percent_of_their_mean_size": 29.6}}}, {"quantity": "the threshold at 0 K of dissociative attachment, with the electron on what remains, in eV", "methods_and_checks": ["A threshold is the least energy that an electron has to bring for the parts at rest, with no barrier or resonance calculated, and a negative one means that the step gives out energy. Single points in PySCF, in a triple-zeta basis with diffuse functions (quadruple zeta for CCSD(T)), on ωB97X-D3(BJ) structures, with a shared spin–orbit shift and, unless the value is vertical, zero-point energy. A member may never have been made. Each ion has the lowest form that any start reached. Other isomers weren't searched for, and may lie lower. Thresholds of attachment aren't checked against measurements."], "members": [{"member": "e⁻ + CoCp(N2) → CoCp⁻ + N2", "note": "CoCp⁻ keeps 1 imaginary mode, of up to 175i cm⁻¹, which pushing the atoms that way didn't remove.", "ωB97M-V": 0.22, "PBE0-D3(BJ)": 0.35, "r²SCAN-D4": 0.59, "B2GP-PLYP-D3(BJ)": 0.42, "CCSD(T)": 0.29}, {"member": "e⁻ + RhCp(N2) → RhCp⁻ + N2", "note": "The singlet of RhCp(N2) lies too close to its triplet to be sure of its spin.", "ωB97M-V": 0.13, "PBE0-D3(BJ)": 0.29, "r²SCAN-D4": 0.43, "B2GP-PLYP-D3(BJ)": 0.29, "CCSD(T)": 0.1}, {"member": "e⁻ + IrCp(N2) → IrCp⁻ + N2", "ωB97M-V": 0.29, "PBE0-D3(BJ)": 0.58, "r²SCAN-D4": 0.65, "B2GP-PLYP-D3(BJ)": 0.5, "CCSD(T)": 0.2}, {"member": "e⁻ + CuCp(N2) → CuCp⁻ + N2", "note": "CuCp⁻ keeps 1 imaginary mode, of up to 67i cm⁻¹, which pushing the atoms that way didn't remove.", "ωB97M-V": 0.21, "PBE0-D3(BJ)": 0.3, "r²SCAN-D4": 0.54, "B2GP-PLYP-D3(BJ)": 0.42, "CCSD(T)": 0.47}], "agreement": {"margin": 0.05, "all methods": {"on_each_member's_sign": {"agree": 4, "disagree": 0}, "on_each_pair's_order": {"agree": 2, "disagree": 2, "too_close_to_tell": 2}}, "PBE0-D3(BJ) against ωB97M-V": {"on_each_member's_sign": {"agree": 4, "disagree": 0}, "on_each_pair's_order": {"agree": 4, "disagree": 0, "too_close_to_tell": 2}, "mean_difference": 0.167, "mean_absolute_difference_as_percent_of_the_mean_size": 78.8, "mean_absolute_difference_in_changes_between_members_as_percent_of_their_mean_size": 128.6}, "r²SCAN-D4 against ωB97M-V": {"on_each_member's_sign": {"agree": 4, "disagree": 0}, "on_each_pair's_order": {"agree": 5, "disagree": 0, "too_close_to_tell": 1}, "mean_difference": 0.34, "mean_absolute_difference_as_percent_of_the_mean_size": 160.0, "mean_absolute_difference_in_changes_between_members_as_percent_of_their_mean_size": 49.0}, "B2GP-PLYP-D3(BJ) against ωB97M-V": {"on_each_member's_sign": {"agree": 4, "disagree": 0}, "on_each_pair's_order": {"agree": 5, "disagree": 0, "too_close_to_tell": 1}, "mean_difference": 0.195, "mean_absolute_difference_as_percent_of_the_mean_size": 91.8, "mean_absolute_difference_in_changes_between_members_as_percent_of_their_mean_size": 32.7}, "CCSD(T) against ωB97M-V": {"on_each_member's_sign": {"agree": 4, "disagree": 0}, "on_each_pair's_order": {"agree": 3, "disagree": 2, "too_close_to_tell": 1}, "mean_difference": 0.0525, "mean_absolute_difference_as_percent_of_the_mean_size": 52.9, "mean_absolute_difference_in_changes_between_members_as_percent_of_their_mean_size": 234.7}}}]}